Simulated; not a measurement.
{"material": "amorphous SiO₂/largely crystalline HfO₂ with an oxide layer of 50% Be and 50% Nb, at 10.9×10¹⁴ cations/cm²", "family": "thinner and thicker dipole layers between amorphous silica and largely crystalline hafnia", "design": {"dopant": "Nb", "codopant": "Be", "share": 50, "cations": 12}, "added_cations_1e14_per_cm2": {"Be": 5.44, "Nb": 5.44}, "method": "Learned potentials made this structure. NEP89 quenched the two films, and PET-MAD relaxed them, and then, with every mass set to 25 u, melted the middle of the stack at 5000 K, held it at 3200 K for 4.5 ps, cooled it to 1400 K in 9 ps and then to 100 K, and relaxed it. r²SCAN at 500 eV (PAW, Γ point, dipole correction) then relaxed it for up to 12 steps, towards 0.12 eV/Å. Atoms tagged 0 stayed where the potentials put them, and those tagged 2 moved as one body. The undoped stacks' and crystalline oxides' values were calculated beforehand in the DFT code, with the same PAW files. A threshold shift is the vacuum step of a blank, which is the same stack with a layer of HfO₂, less this stack's. The blank's layer has as many cations as this one. What HSE06 adds to the blank is taken from a blank with eight. No cell was tested for whether bonds still join the silica to the hafnia.", "check_against_measurements": "At this dose the method failed its check. With La, Al and Y, mean shifts from the blank were 0.37 V off, where predicting no shift gives 0.29, though the three came out in the measured order. From the stack with no layer, which wasn't the check's zero, they were 0.20 V off. The measured values were interpolated or scaled from other doses, and the other elements and quantities are unchecked at this one. No measured shift was compared for Be. No measured shift was compared for Nb.", "limits": "There is no silicon channel, gate metal or fixed charge, and the layer was put at the interface by hand. The potentials have no explicit long-range electrostatics. PET-MAD's energies favour large dipoles more than r²SCAN's do, so it probably exaggerates differences between layers. The slab's free faces can set its gap. The melt's height is fixed by an assumed volume for each oxide, which the added thickness mostly repeats.", "note": "This is one small glass. Its step scatters from glass to glass by 0.6 to 1.2 V, depending on the layer, so only the mean of many is a prediction. A state's shares are as the DFT code divides it among the atoms, and another division would give other shares.", "zero_of_the_shifts": "The blank only adds HfO₂ to HfO₂, which should shift nothing, yet its vacuum step lies 0.41 ± 0.05 V from that of the stack with no layer, for an unknown cause. So the zero of these shifts is unsure by about that much, and those from the blank were mostly more negative than the measured ones. This layer's mean shift is negative from the blank and positive from the stack with no layer, so the calculation doesn't show which way it moves a threshold.", "threshold_shift_of_all_cells_V": {"mean": -0.128, "standard_error": 0.07, "cells": 126, "mean_from_the_stack_with_no_layer": 0.292}, "r2SCAN": {"vacuum_step_hafnia_less_silica_eV": -1.522, "slab_gap_eV": 3.361, "highest_filled_state_shares": {"O": 0.95, "Si": 0.03, "Hf": 0.0, "Be": 0.02, "Nb": 0.0}, "lowest_empty_state_shares": {"O": 0.29, "Si": 0.0, "Hf": 0.01, "Be": 0.02, "Nb": 0.68}, "threshold_shift_V": -0.003, "largest_force_left_eV_per_angstrom": 0.114, "dopants": {"Be": {"effective_coordination_number": 3.39, "oxygen_bond_angstrom": 1.583, "share_of_its_oxygens_on_Si": 0.22, "share_of_its_oxygens_on_Hf": 0.39}, "Nb": {"effective_coordination_number": 4.22, "oxygen_bond_angstrom": 1.891, "share_of_its_oxygens_on_Si": 0.33, "share_of_its_oxygens_on_Hf": 0.17}}, "Si_O_Si_bridges": 44, "oxygens_on_one_Si": 9, "O_O_bonds": 0}, "structure_from_the_learned_potentials": {"cell_angstrom": [10.5, 10.5, 30.0], "elements": "O O Si Si O O O O O Si O O O Si Si Si O O Si O Si O O Si O Si O Si O O O O O O O Si Si O Si O Si Si Si O O O Si Si O Si O O O O Si O O Si O O O O O O Si O O O O O Si O Hf O O O O Hf Hf Hf O O O O O Hf O Hf O Hf O O O O Hf Hf O O Hf O O O Hf Hf Hf O O O O Hf O O Hf O O Hf Hf O O O O O O O O Hf O Hf O O O O Hf O O O Hf Hf O Hf O O Hf O Be O O O O O O Be O O Be Be O O O Nb Nb O O Be O Be O O Nb O O O O Nb Nb Nb O", "tags": "010111000101001111101011001110110110000000100001010000011011101101010011221212221111212121112222121211121222112221121122122111121112122122211212111111111111111111111111111111111", "positions_angstrom": [[4.548, 9.423, 6.332], [9.859, 3.589, 9.337], [1.286, 8.733, 8.941], [0.559, 2.586, 9.764], [7.166, 5.935, 14.954], [4.116, 0.034, 10.067], [8.358, 1.677, 8.502], [8.595, 7.397, 7.795], [8.01, 4.345, 7.607], [4.686, 6.384, 10.297], [7.079, 8.586, 5.842], [0.044, 1.513, 10.841], [4.397, 6.359, 8.719], [4.321, 5.8, 7.222], [4.266, 9.036, 13.885], [4.862, 9.474, 11.053], [8.736, 8.742, 9.829], [7.813, 5.155, 12.48], [7.671, 6.227, 11.301], [0.946, 1.65, 8.484], [9.355, 7.362, 9.207], [2.76, 8.645, 8.253], [6.046, 1.563, 9.749], [8.585, 2.54, 14.769], [8.089, 6.135, 5.616], [7.242, 4.876, 6.262], [6.506, 9.679, 11.1], [4.418, 1.613, 9.759], [4.18, 9.798, 12.491], [6.336, 0.711, 5.36], [4.468, 7.936, 10.733], [3.693, 5.305, 10.99], [6.229, 2.314, 7.399], [4.115, 4.909, 15.084], [5.274, 9.898, 14.855], [0.662, 1.818, 6.873], [0.393, 9.435, 6.266], [3.767, 2.085, 8.334], [6.037, 2.273, 5.802], [2.039, 2.406, 6.297], [8.977, 3.139, 8.071], [6.831, 1.205, 8.4], [0.268, 0.01, 11.413], [0.237, 0.528, 5.967], [6.647, 10.227, 7.779], [4.456, 2.57, 5.661], [3.451, 2.866, 6.916], [8.033, 9.092, 11.237], [1.895, 8.942, 5.824], [2.982, 3.853, 11.228], [9.952, 2.892, 6.788], [6.951, 3.549, 5.29], [3.434, 4.455, 7.198], [9.718, 8.455, 5.673], [8.378, 7.651, 6.208], [4.031, 2.638, 10.94], [1.778, 3.548, 10.188], [3.227, 8.516, 6.679], [9.206, 10.018, 11.908], [10.155, 10.377, 14.87], [1.076, 0.199, 12.768], [3.613, 6.975, 6.352], [9.085, 0.067, 17.474], [6.228, 6.011, 10.61], [6.135, 9.835, 6.281], [8.811, 6.161, 10.153], [0.512, 7.299, 9.117], [7.808, 7.684, 12.039], [0.296, 9.447, 7.879], [5.799, 5.492, 6.656], [7.821, 4.786, 14.035], [1.083, 9.543, 10.354], [1.54, 0.11, 23.18], [5.375, 8.864, 22.701], [9.006, 5.376, 19.044], [0.172, 0.114, 24.653], [9.255, 7.05, 20.962], [9.378, 1.86, 24.28], [1.54, 7.11, 23.179], [9.378, 8.858, 24.283], [3.793, 5.342, 19.003], [1.343, 8.824, 19.081], [3.978, 0.074, 20.842], [6.562, 0.111, 20.973], [5.42, 7.113, 24.659], [7.854, 7.045, 19.525], [8.232, 0.11, 24.709], [5.106, 5.352, 20.549], [2.652, 1.86, 22.897], [10.437, 5.35, 20.584], [4.022, 3.525, 20.713], [5.845, 0.203, 17.209], [0.173, 7.113, 24.654], [8.232, 3.61, 24.707], [4.125, 8.858, 24.284], [6.789, 7.11, 23.185], [7.944, 8.806, 14.828], [0.125, 5.366, 22.696], [2.585, 0.078, 19.267], [7.9, 1.86, 22.897], [1.293, 7.092, 20.978], [1.276, 0.064, 21.009], [7.82, 3.686, 19.472], [1.54, 3.61, 23.18], [5.146, 8.898, 20.579], [8.232, 7.109, 24.71], [5.421, 0.112, 24.658], [7.901, 5.361, 22.896], [1.454, 1.848, 19.215], [5.168, 1.803, 20.616], [7.903, 8.859, 22.897], [5.421, 3.612, 24.659], [4.124, 5.359, 24.285], [9.269, 4.336, 14.674], [1.279, 3.643, 21.01], [4.125, 1.859, 24.286], [7.91, 0.032, 19.235], [6.513, 7.15, 21.046], [0.126, 8.864, 22.697], [5.374, 5.365, 22.702], [4.003, 7.185, 20.675], [0.172, 3.611, 24.652], [2.98, 3.611, 24.707], [8.276, 2.432, 16.366], [2.652, 6.958, 17.094], [10.469, 1.894, 20.574], [6.527, 3.59, 21.05], [6.79, 0.109, 23.186], [6.555, 1.922, 19.042], [9.244, 3.616, 20.893], [1.305, 5.348, 19.073], [2.98, 0.11, 24.708], [2.571, 7.036, 19.204], [0.125, 1.865, 22.695], [2.654, 8.86, 22.893], [8.994, 8.686, 19.116], [9.376, 5.36, 24.282], [6.789, 3.61, 23.185], [5.374, 1.865, 22.701], [2.574, 3.666, 19.254], [9.289, 0.154, 20.654], [2.979, 7.11, 24.707], [10.453, 8.814, 20.582], [2.652, 5.36, 22.895], [5.358, 1.606, 17.94], [5.818, 7.973, 16.738], [0.391, 8.248, 16.183], [2.612, 3.332, 17.214], [7.194, 3.279, 14.175], [10.007, 2.236, 13.912], [5.171, 7.676, 13.76], [9.293, 1.796, 17.346], [2.419, 3.798, 12.74], [6.543, 5.36, 19.14], [5.433, 9.148, 17.785], [0.276, 0.869, 13.83], [4.035, 9.015, 18.739], [2.85, 8.574, 14.525], [7.772, 0.929, 14.479], [6.521, 7.702, 15.102], [0.687, 4.103, 13.648], [6.536, 8.882, 19.027], [1.91, 2.782, 14.998], [8.634, 10.126, 14.576], [5.296, 2.55, 16.649], [1.462, 2.569, 16.469], [10.492, 4.651, 12.198], [9.093, 2.098, 18.915], [3.744, 3.288, 15.514], [4.036, 1.628, 18.848], [0.246, 1.738, 16.76], [1.218, 5.761, 14.649], [4.683, 1.903, 14.374], [1.836, 7.292, 15.542], [5.998, 1.136, 15.414], [0.282, 10.186, 16.675], [2.023, 10.448, 17.173]]}, "structure_after_r2SCAN": {"cell_angstrom": [10.5, 10.5, 30.0], "elements": "O O Si Si O O O O O Si O O O Si Si Si O O Si O Si O O Si O Si O Si O O O O O O O Si Si O Si O Si Si Si O O O Si Si O Si O O O O Si O O Si O O O O O O Si O O O O O Si O Hf O O O O Hf Hf Hf O O O O O Hf O Hf O Hf O O O O Hf Hf O O Hf O O O Hf Hf Hf O O O O Hf O O Hf O O Hf Hf O O O O O O O O Hf O Hf O O O O Hf O O O Hf Hf O Hf O O Hf O Be O O O O O O Be O O Be Be O O O Nb Nb O O Be O Be O O Nb O O O O Nb Nb Nb O", "tags": "010111000101001111101011001110110110000000100001010000011011101101010011221212221111212121112222121211121222112221121122122111121112122122211212111111111111111111111111111111111", "positions_angstrom": [[4.548, 9.423, 6.332], [9.866, 3.58, 9.339], [1.286, 8.733, 8.941], [0.573, 2.586, 9.772], [7.503, 5.908, 15.026], [4.142, 0.034, 10.179], [8.358, 1.677, 8.502], [8.595, 7.397, 7.795], [8.01, 4.345, 7.607], [4.732, 6.371, 10.3], [7.079, 8.586, 5.842], [0.077, 1.524, 10.865], [4.397, 6.359, 8.719], [4.321, 5.8, 7.222], [4.536, 8.826, 13.96], [4.93, 9.448, 11.11], [8.748, 8.709, 9.853], [7.958, 5.094, 12.552], [7.723, 6.186, 11.376], [0.946, 1.65, 8.484], [9.353, 7.338, 9.214], [2.76, 8.645, 8.253], [6.056, 1.546, 9.748], [8.993, 2.628, 15.135], [8.089, 6.135, 5.616], [7.242, 4.876, 6.262], [6.57, 9.663, 11.142], [4.432, 1.596, 9.758], [4.33, 9.649, 12.611], [6.336, 0.711, 5.36], [4.534, 7.927, 10.721], [3.704, 5.314, 10.987], [6.229, 2.314, 7.399], [4.613, 4.75, 15.261], [5.596, 9.663, 14.916], [0.662, 1.818, 6.873], [0.393, 9.435, 6.266], [3.767, 2.085, 8.334], [6.037, 2.273, 5.802], [2.039, 2.406, 6.297], [8.977, 3.139, 8.071], [6.831, 1.205, 8.4], [0.308, 0.016, 11.428], [0.237, 0.528, 5.967], [6.647, 10.227, 7.779], [4.456, 2.57, 5.661], [3.451, 2.866, 6.916], [8.094, 9.066, 11.279], [1.895, 8.942, 5.824], [3.029, 3.849, 11.223], [9.952, 2.892, 6.788], [6.951, 3.549, 5.29], [3.434, 4.455, 7.198], [9.718, 8.455, 5.673], [8.378, 7.651, 6.208], [4.079, 2.654, 10.909], [1.781, 3.548, 10.232], [3.227, 8.516, 6.679], [9.266, 10.01, 11.91], [10.586, 10.269, 15.041], [1.161, 0.199, 12.755], [3.613, 6.975, 6.352], [9.584, -0.127, 17.585], [6.256, 5.973, 10.707], [6.135, 9.835, 6.281], [8.818, 6.139, 10.174], [0.512, 7.299, 9.117], [7.886, 7.657, 12.096], [0.296, 9.447, 7.879], [5.799, 5.492, 6.656], [8.119, 4.735, 14.113], [1.104, 9.552, 10.348], [2.296, -0.206, 23.393], [6.131, 8.548, 22.914], [9.72, 5.083, 19.25], [0.928, -0.202, 24.866], [9.987, 6.753, 21.146], [10.133, 1.543, 24.493], [2.296, 6.794, 23.392], [10.133, 8.542, 24.496], [4.497, 5.018, 19.217], [2.053, 8.496, 19.358], [4.712, -0.22, 21.029], [7.306, -0.19, 21.19], [6.176, 6.797, 24.872], [8.586, 6.751, 19.711], [8.988, -0.207, 24.921], [5.83, 5.055, 20.749], [3.408, 1.544, 23.109], [11.162, 5.041, 20.796], [4.761, 3.234, 20.958], [6.197, -0.065, 17.336], [0.929, 6.796, 24.866], [8.988, 3.294, 24.92], [4.88, 8.542, 24.497], [7.545, 6.794, 23.398], [8.256, 8.796, 15.042], [0.881, 5.05, 22.908], [3.24, -0.231, 19.484], [8.656, 1.544, 23.109], [2.031, 6.759, 21.209], [2.017, -0.245, 21.233], [8.534, 3.397, 19.628], [2.296, 3.294, 23.392], [5.862, 8.597, 20.775], [8.987, 6.793, 24.922], [6.176, -0.204, 24.87], [8.657, 5.045, 23.108], [2.094, 1.535, 19.426], [5.88, 1.511, 20.824], [8.659, 8.543, 23.11], [6.177, 3.296, 24.872], [4.88, 5.043, 24.498], [9.579, 4.37, 14.804], [2.018, 3.323, 21.235], [4.881, 1.542, 24.498], [8.62, -0.251, 19.486], [7.266, 6.866, 21.238], [0.882, 8.548, 22.909], [6.13, 5.048, 22.914], [4.745, 6.876, 20.874], [0.928, 3.295, 24.864], [3.736, 3.295, 24.92], [9.005, 2.607, 16.756], [3.134, 6.71, 17.303], [11.164, 1.596, 20.808], [7.285, 3.264, 21.232], [7.545, -0.207, 23.398], [7.18, 1.589, 19.178], [9.969, 3.324, 21.069], [2.009, 5.024, 19.295], [3.736, -0.207, 24.92], [3.267, 6.714, 19.419], [0.881, 1.549, 22.907], [3.409, 8.544, 23.106], [9.689, 8.434, 19.331], [10.132, 5.044, 24.494], [7.544, 3.294, 23.398], [6.13, 1.549, 22.914], [3.295, 3.324, 19.49], [10.027, -0.158, 20.898], [3.735, 6.794, 24.919], [11.167, 8.51, 20.812], [3.408, 5.044, 23.107], [5.918, 1.35, 18.13], [6.189, 7.775, 16.853], [0.811, 8.077, 16.439], [3.174, 3.074, 17.435], [7.575, 3.222, 14.442], [10.342, 2.214, 14.189], [5.451, 7.49, 13.823], [9.889, 1.639, 17.572], [2.59, 3.708, 12.773], [7.249, 5.073, 19.334], [5.981, 8.886, 17.983], [0.514, 0.806, 13.944], [4.667, 8.704, 18.974], [3.166, 8.41, 14.718], [8.182, 0.927, 15.024], [6.83, 7.65, 15.186], [0.979, 4.083, 13.792], [7.188, 8.637, 19.157], [2.338, 2.819, 15.197], [9.026, 10.092, 15.036], [5.784, 2.294, 16.819], [1.963, 2.483, 16.66], [10.735, 4.776, 12.426], [9.742, 1.738, 19.178], [4.197, 3.139, 15.681], [4.644, 1.416, 19.095], [0.84, 1.537, 16.985], [1.606, 5.635, 14.871], [5.022, 1.72, 14.546], [2.249, 7.112, 15.797], [6.296, 0.861, 15.592], [0.812, 10.036, 16.824], [2.546, 10.14, 17.396]]}, "run_times": ["melt and quench of 2 cells with the learned potential PET-MAD, 64 runs (177 atoms): 2,100 to 5,420 s each on 4 vCPUs (AMD EPYC, Intel Xeon).", "r²SCAN relaxation, 127 runs (177 atoms): 115 to 738 s each on 16 vCPUs (AMD EPYC, Intel Xeon).", "HSE06 single point, 4 runs (177 atoms): 435 to 541 s each on 16 vCPUs (AMD EPYC)."]}